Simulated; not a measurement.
{"step": "Si(CH3)3* → Si(CH3)2* + CH3*", "face": "Pt(111)", "about": "Part of a network of reactions for the thermal atomic layer deposition of Pt on itself. The slab was cut from the crystal at rev-vdW-DF2's lattice (a = 3.954 Å), and is 6.8 Å thick, with its lowest 50% of atoms held. In rev-vdW-DF2's tests of this slab with Cl, CO and an adatom, a finer k-mesh than the energies' moved an energy of adsorption by up to 0.02 eV (1.5%), a wider cell (where the site was the same) by 0.03 eV (1.7%), and more held layers by 0.04 eV (2.7%), where the percentages are of those energies' mean size.", "method": "Plane-wave PAW DFT in our DFT code. rev-vdW-DF2 made the structures and vibrations, from starts that learned potentials proposed, and r²SCAN+rVV10, optB88-vdW and RPBE are single points on those structures. optB88-vdW is close kin to rev-vdW-DF2, so their agreement shows little, and RPBE has no dispersion, so it binds large fragments too weakly. A star marks what is adsorbed. Each fragment is alone in its cell on a clean face, where a film that grows is crowded and rough. Energies are electronic, with no zero-point energy unless they say so. The slab is Pt76, with its lowest 38 atoms held, in a cell of 1.29 nm² by 25 Å, with a dipole correction. Its k-mesh is 2×2 shifted for structures and 3×3 shifted for energies, which are extrapolated from a Gaussian smearing of 0.2 eV. Each energy had a search for lower electronic states. rev-vdW-DF2's also tested for a magnet, and the other methods have spin only where it found one. Wavenumbers are with the slab held still, so by the reduced mass the stretch of a bond to one of its atoms is too low, by up to about half where that atom is much the lighter. Reactants and products are each at their lowest found, and apart, from runs that aren't among those timed here. Atoms count as bonded within 1.22 times the sum of their covalent radii plus 0.1 Å, and hollows of different stacking aren't told apart.", "search": "The learned potential PET-MAD began 18 scans and 40 guesses with the bonds half made, and refined the lowest, which it also tried at 24 other places. Another learned potential climbed from 32 copies of the lowest tops. DFT tried 1 of the lowest paths, and a lower one may exist. Moves between sites and conformers are taken to be faster than the step. One calculator jumped between all these structures, which is the likely cause of any warning on its trajectory's energy.", "known_errors": ["Against 15 barriers of small molecules on Ru, Rh, Ir and NiAl, derived from measurements (three are those of functionals that match molecular beams, one of them RPBE), the mean absolute error was 0.41 eV (46% of the mean size) in rev-vdW-DF2, 0.50 (55%) in r²SCAN+rVV10, 0.35 (39%) in optB88-vdW and 0.16 (18%) in RPBE. On average rev-vdW-DF2 put the 7 from the gas 0.56 eV (77%) too low, the 5 splittings on the surface 0.29 eV (31%) too low and the 3 recombinations 0.28 eV (22%) too high. In rev-vdW-DF2, 29 differences between them of over 0.2 eV (0.87 on average) were 58% off, and 86% had the right sign. So rev-vdW-DF2 missed our pass mark (0.2 eV and 25%, with differences under 50% off and 85% right in sign). RPBE met it. Trends between faces are barely tested. No measured case had a halogen, a precursor or a large ligand, or was on Mo or a silicide.", "A random 162 steps were searched again on PET-MAD alone, about three times as hard and from another seed. In rev-vdW-DF2 its top was over 0.1 eV lower (about 14% of a typical barrier) in 24, and that much higher in 11. Only 10 of the lower ones were converged saddles that lead to the products, and those were at most 0.5 eV lower.", "As a test of the program alone, VASP made r²SCAN+rVV10 single points on the same structures for 1099 steps of smaller fragments without spin. Its barriers differed from our DFT code's by a mean 0.004 eV (0.6% of their mean size), and by at most 0.03."], "outcome": "The top is a saddle that was converged on DFT's forces, with a negative curvature along its mode. DFT relaxations from its two sides gave the structures before and after it. Those could stop at 0.05 eV/Å, so either may be a shelf and no true minimum.", "top_above_the_reactants_eV": {"rev-vdW-DF2": 0.41, "r²SCAN+rVV10": 0.34, "optB88-vdW": 0.53, "RPBE": 0.6, "range": "0.26 eV, 55% of their mean size (0.19 eV without RPBE)"}, "reaction_energy_eV": {"rev-vdW-DF2": -0.58, "r²SCAN+rVV10": -0.69, "optB88-vdW": -0.5, "RPBE": -0.48, "range": "0.21 eV, 37% of their mean size (0.19 eV without RPBE)", "signs": "agree"}, "rates": {"about": "By transition-state theory, at kT/h over the highest in free energy of the top and the two sides, with no tunnelling, diffusion or count of equivalent paths. Where two fragments meet, a constant is per site, and is to be multiplied by both coverages. The adsorbate's atoms vibrate harmonically on a rigid slab, with imaginary modes and those under 50 cm⁻¹ raised to that, which understates the entropy of what is loosely bound.", "°C": [200, 300, 400], "forward": {"rev-vdW-DF2_zero_point_change_to_the_top_eV": -0.04, "rev-vdW-DF2_prefactor_over_the_top_at_300_°C_per_s": "2.5e+12", "log10_rate_constant_per_s": {"rev-vdW-DF2": [8.4, 9.2, 9.7], "r²SCAN+rVV10": [9.1, 9.7, 10.1], "optB88-vdW": [7.1, 8.1, 8.7], "RPBE": [6.4, 7.4, 8.2], "range": [2.7, 2.3, 1.9], "range_without_RPBE": [2.0, 1.6, 1.4]}}, "backward": {"rev-vdW-DF2_zero_point_change_to_the_top_eV": -0.02, "rev-vdW-DF2_prefactor_over_the_top_at_300_°C_per_s": "5.7e+11", "log10_rate_constant_per_s": {"rev-vdW-DF2": [1.4, 3.2, 4.5], "r²SCAN+rVV10": [0.9, 2.8, 4.1], "optB88-vdW": [1.0, 2.9, 4.2], "RPBE": [0.4, 2.4, 3.7], "range": [1.0, 0.8, 0.8], "range_without_RPBE": [0.5, 0.4, 0.4]}}}, "in_rev-vdW-DF2": {"apart": {"Si(CH3)3*": "Si to 1 Pt", "CH3*": "C to 1 Pt", "Si(CH3)2*": "Si to 2 Pt"}, "along_the_path": {"before": {"eV_against_the_top_on_the_structures_mesh": -0.4, "parting_Si5–C10_Å": 1.88, "bonded": "Si to 1 Pt"}, "top": {"eV_against_the_top_on_the_structures_mesh": 0.0, "parting_Si5–C10_Å": 2.04, "bonded": "Si to 2 Pt; C to 1 Pt"}, "after": {"eV_against_the_top_on_the_structures_mesh": -0.34, "parting_Si5–C10_Å": 2.76, "bonded": "Si to 2 Pt; C to 1 Pt"}}, "at_the_top": {"bonds_to_the_slab_Å": {"Si5–Pt(s)": [2.37, 2.6], "C10–Pt(s)": [2.36]}, "own_bonds_Å": {"C1–Si5": 1.89, "Si5–C6": 1.89, "Si5–C10": 2.04}, "bader_charge_e": 0.73, "bader_charges_e": {"C1": -0.7, "Si5": 2.44, "C6": -0.7, "C10": -0.63}, "work_function_eV": {"clean": 5.95, "with_it": 5.15}, "d_band_centre_of_the_bonded_atoms_when_clean_eV": -2.18, "largest_move_of_a_slab_atom_Å": 0.2, "wavenumbers_cm-1": "107i 45i 56 97 136 162 179 196 201 230 251 318 391 589 632 662 706 730 768 802 818 1183 1221 1232 1349 1351 1380 1387 1390 1399 2749 2916 2917 2955 2986 2990 3010 3011 3049", "structure_Å": "C1 0.00 0.00 3.14; H2 -0.96 0.54 3.10; H3 0.23 -0.22 4.20; H4 0.78 0.67 2.75; Si5 -0.13 -1.62 2.18; C6 -1.24 -2.79 3.15; H7 -0.91 -2.82 4.20; H8 -2.28 -2.43 3.12; H9 -1.23 -3.81 2.75; C10 1.70 -2.44 2.53; H11 2.06 -1.63 3.17; H12 2.63 -2.79 2.02; H13 1.36 -3.32 3.09; Pt(s) 1.42 -2.27 0.19; Pt(s) -1.17 -1.15 0.10"}}, "run_times": ["a search for a fragment's poses with the learned potential PET-MAD (89 atoms): 304 s on 16 vCPUs (AMD EPYC).", "a search for a step's saddles with the learned potential PET-MAD (89 atoms): 2,243 s on 16 vCPUs (Intel Xeon).", "rev-vdW-DF2 search for a saddle and its ends in our DFT code, with the learned potential PET-MAD choosing the steps, 2 runs (89 atoms): 629 to 1,163 s each on 16 vCPUs (AMD EPYC, Intel Xeon).", "rev-vdW-DF2 relaxation of a slab in our DFT code (76 atoms): 85 s on 16 vCPUs (Intel Xeon).", "rev-vdW-DF2 single point on a slab in our DFT code, with a search for lower electronic states, 3 runs (76 to 89 atoms): 26 to 558 s each on 16 vCPUs (AMD EPYC).", "r²SCAN+rVV10 single point on a slab in our DFT code, with a search for lower electronic states, 2 runs (76 to 89 atoms): 201 to 472 s each on 16 vCPUs (AMD EPYC, Intel Xeon).", "optB88-vdW single point on a slab in our DFT code, with a search for lower electronic states, 2 runs (76 to 89 atoms): 106 to 184 s each on 16 vCPUs (AMD EPYC, Intel Xeon).", "RPBE single point on a slab in our DFT code, with a search for lower electronic states, 2 runs (76 to 89 atoms): 70 to 88 s each on 16 vCPUs (AMD EPYC, Intel Xeon).", "searches for saddles and their ends with a learned potential, and not DFT (89 atoms): 23 s on one shared H100.", "rev-vdW-DF2 force constants of an adsorbate by finite differences in our DFT code, 3 runs (89 atoms): 589 to 1,693 s each on 16 vCPUs (AMD EPYC, Intel Xeon)."]}